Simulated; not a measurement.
{"formula": "Y2CrPt3Si4", "space_group": "P-4m2", "property": "magnetic ground state among collinear orders", "method": {"name": "r²SCAN", "program": "dft", "known_error": "On metals of V to Ni other than oxides and halides in our tests, it told rightly whether a magnet has a net moment or is an antiferromagnet in 82 of 96, made strong magnets' net moments 14% too large on average, and gave moments to 13 of 22 that have no magnetic order. Its competing phases and elements may have used any of our builds. Put on one zero, their energies agreed within 0.13 meV per atom in nine of ten, but about one magnetic run in fifty ended in another state."}, "notes": ["The moments are spins alone, and a site's is that within a sphere whose radius is about 0.4 of its atom's shortest bond.", "A label such as Si3 counts that element's sites, in the structure's order.", "The values with spin–orbit coupling rest on a further run, with no atom moved and the spins started along c. All the others leave it out.", "Plain r²SCAN's moments in the antiferromagnetic metals that we tested were about right where the measured ones are large, but 1 to 2 μB too high where those are about 2 μB or less. Plain r²SCAN also gives moments, small or large, to many metals that have no magnetic order."], "caution": "Some of these results are doubtful; see the notes after them.", "structure": {"cell": {"a": 4.081, "c": 10.244}, "sites": [["Y", "2g", 0, 0.5, 0.2501], ["Cr", "1a", 0, 0, 0], ["Pt", "1b", 0.5, 0.5, 0], ["Pt", "2g", 0, 0.5, 0.6262], ["Si", "1c", 0.5, 0.5, 0.5], ["Si", "1d", 0, 0, 0.5], ["Si", "2g", 0, 0.5, 0.862]], "relaxed_in": "r²SCAN", "starting_structure": "a calculated one from the Alexandria database"}, "values": {"magnetic_order": "antiferromagnetic", "kind_of_order_is_decided_in_this_method": true, "net_moment_μB_per_formula_unit": 0.0, "site_moments_μB": {"Cr": [2.73, -2.73], "Si3": [0.07, -0.07]}, "with_spin_orbit": {"sizes_of_spin_moments_μB": {"Cr": 2.73}}, "without_it_on_the_same_k_points": {"sizes_of_spin_moments_μB": {"Cr": 2.73}}, "list_of_orders": [{"order": "the ground state's order (spins opposed in none of the Cr–Cr pairs at 4.08 Å and all at 10.26 Å)", "energy_meV_per_magnetic_atom": -19.4}, {"order": "parallel spins", "energy_meV_per_magnetic_atom": 0}, {"order": "spins opposed in half of the Cr–Cr pairs at 4.08 Å and none at 10.26 Å", "energy_meV_per_magnetic_atom": 9.2}, {"order": "spins opposed in half of the Cr–Cr pairs at 4.08 Å and all at 10.26 Å", "energy_meV_per_magnetic_atom": 16.4}, {"order": "spins opposed in all of the Cr–Cr pairs at 4.08 Å and none at 10.26 Å", "energy_meV_per_magnetic_atom": 134}]}, "ground_state": {"method": "r²SCAN", "program": "dft", "energy_above_hull_meV_per_atom": 0}, "notes_on_the_results": {"notes": ["By their coarse meshes of k-points, the list's energies can be several meV off.", "Spins are parallel out to 9.13 Å, and opposed in all of the Cr–Cr pairs at 10.24 Å and in all at 11.03 Å. The spins form alternating (001) layers, 10.2 Å apart.", "This is the lowest state found from seven collinear starts. The list's distances and energies, per Cr, are from rougher runs with fewer k-points, on the structure relaxed from parallel spins. With the two compared states relaxed and with the full k-points, this state lies 30 meV per Cr below parallel spins. The list leaves out further states, from +144 up."]}}